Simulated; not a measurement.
{"formula": "Cs2KCu2F7", "space_group": "I4/mmm", "property": "band gap", "method": {"name": "HSE06, without phonons or spin–orbit coupling", "program": "dft", "known_error": "In our tests on 44 magnetic insulators of 3d metals, HSE06 missed the measured gap, mostly an edge of absorption, by 0.7 eV on average, and was usually too wide."}, "notes": ["Excitations within a partly filled d shell can absorb light far below this gap.", "Coordinates of k are in the reciprocal axes of the conventional cell.", "The remaining notes are on the crystal's structure and ground state.", "Without a U, r²SCAN can turn an insulating oxide or halide with moments into a metal.", "r²SCAN can give a metal moments that are too large, or that the real one lacks, and can choose the wrong order."], "caution": "The crystal's structure or ground state is in some doubt; see the notes after the results.", "structure": {"cell": {"a": 4.22, "c": 21.956}, "sites": [["Cs", "4e", 0, 0, 0.1812], ["K", "2a", 0, 0, 0], ["Cu", "4e", 0, 0, 0.4132], ["F", "2b", 0, 0, 0.5], ["F", "4e", 0, 0, 0.3264], ["F", "8g", 0, 0.5, 0.085]], "relaxed_in": "r²SCAN", "starting_structure": "a calculated one from the Alexandria database"}, "values": {"band_gap_eV": 2.89, "gap_type": "indirect", "valence_top_at": "zone-boundary point k = (0.5, 0.5, 0.5)", "conduction_bottom_at": "Γ", "least_direct_gap_eV": 3.84, "least_direct_gap_at": "zone-boundary point k = (0.5, 0.5, 0.5)", "sizes_of_the_largest_moments_within_atomic_spheres_μB": {"Cu": 0.83}}, "ground_state": {"method": "r²SCAN", "program": "dft", "energy_above_hull_meV_per_atom": 37, "band_gap_eV": 0.0, "magnetic_order": "antiferromagnetic"}, "notes_on_the_results": {"notes": ["The structure was relaxed as a metal's, since r²SCAN leaves it no gap.", "The remaining notes are on the crystal's structure and ground state.", "The Cu ions lie on a symmetry axis and, by a rough count from the net moment, may have their d level partly filled, and no run started from a Jahn–Teller distortion that alternates from ion to ion. So r²SCAN could have missed a gap that needs such a distortion, or an order of the orbitals or charges."]}, "run_times": {"this_property": ["HSE06 single point with band energies (12 atoms, 147 k-points, bands at 3 k-points, spin-polarised): 2.0 min on 16 vCPUs (Intel Xeon)."]}}